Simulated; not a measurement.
{"material": "amorphous Be₀.₈In₀.₂O₁.₁ on GaN", "family": "amorphous insulators on GaN and silicon carbide", "design": {"channel": "GaN", "host": "Be", "guest": "In", "share": 0.2, "nitrogen": 0}, "what": "band alignment of amorphous Be₀.₈In₀.₂O₁.₁ on GaN(0001)", "method": "The line-up is the mean of 10 stacks in r²SCAN, and the insulator's edges are the median of 6 vibrating cells in dielectric-dependent PBE0. All were quenched with the learned potential PET-MAD. The channel's edges are HSE06's, with spin–orbit coupling. The code is our DFT code, but for the channel's lattice and spin–orbit shift and the permittivity, which are VASP's. The interfaces are abrupt, with no interlayer. A stack has a gap if r²SCAN gives it over 0.3 eV at its one k-point. The others are averaged in, and the barriers are unsound if they are the majority. The optical permittivity is from r²SCAN in VASP.", "check_against_measurements": {"summary": "Barriers for holes were compared with 18 photoemission values from three groups, mostly of simple oxides on GaN. A change of insulator within one group's values was 0.63 eV off, against 1.03 eV for predicting no change, but among the metal oxides alone it was hardly better than predicting no change. Barriers for electrons failed the same check (1.6 eV off, no better than no change), and oxynitrides, the interface's own dipole and the other properties are unchecked.", "properties": {"barrier for holes": {"bar": "missed, with an error in a change of 0.63 eV, where 0.5 was allowed and predicting no change gives 1.03", "least_change_taken_as_resolved": "0.65 eV"}}, "failed": {"barrier for electrons": "an error in a change of 1.63 eV, against a bar of 0.50 and 1.60 for predicting no change"}}, "known_limit": "Against 12 measured cases on GaN and SiC, ten of this method's conduction edges were within about 0.8 eV, as often high as low. MgO's was about 3 eV too low, and that of an oxide of Al and Ti 1.5 eV too high. So a change in the barrier for electrons between insulators was no better than predicting none.", "caveats": ["By our own rule, a cell is partly crystallised if its cations' strongest Bragg peak is over half a perfect crystal's. Glassy ones have 0.15 to 0.4 of it, and some lie between.", "The hybrid's gaps of these glasses can miss those of real films by about 2 eV either way. Silica's is 9.9 eV against a measured 8.9 (Afanas'ev and Stesmans, 2000), and MgO's barriers on GaN are 2.3 eV for holes and 0.1 for electrons, against a measured 1.2 and 2.8 (Supardan and colleagues, 2019)."], "percent_of_stacks_with_a_gap": 100.0, "channel_gap_ev": 3.154, "values": {"electron_barrier_ev": 0.724, "hole_barrier_ev": 1.604, "insulator_gap_ev": 5.482, "density_g_cm3": 3.836, "optical_permittivity": 3.12}, "standard_errors_of_sampling": {"electron_barrier_ev": 0.096, "hole_barrier_ev": 0.091, "insulator_gap_ev": 0.116, "density_g_cm3": 0.055, "optical_permittivity": 0.037}, "partly_crystallised_but_counted_with_the_rest": {"stacks": "0 of 10", "cells_of_the_glass": "0 of 6"}, "definitions": "The barrier for holes is the channel's valence edge less the insulator's, and that for electrons is the insulator's conduction edge less the channel's. By our own rule, the glass's valence edge passes over one filled level for every 20 anions, which in oxides usually puts it 0.2 to 0.7 eV under the highest, and with nitrogen can put it further. Its conduction edge passes over up to as many empty levels that are spread over fewer than ten atoms.", "run_times": ["r²SCAN and HSE06 on the channel's crystal in our DFT code (4 atoms): 11 s on 16 vCPUs (Intel Xeon).", "melt, quench and vibrations of the glass with PET-MAD, 6 runs (147 atoms): 3,215 to 3,919 s each on 4 vCPUs (AMD EPYC).", "r²SCAN relaxation of the glass in our DFT code, 6 runs (147 atoms): 202 to 343 s each on 16 vCPUs (Intel Xeon).", "levels of the glass in our DFT code, once with HSE06 and twice with dielectric-dependent PBE0, 6 runs (147 atoms): 255 to 648 s each on 16 vCPUs (Intel Xeon).", "melt and quench of the insulator on the channel with PET-MAD, 10 runs (324 atoms): 905 to 3,066 s each on 16 vCPUs (AMD EPYC, Intel Xeon).", "r²SCAN relaxation of the stack in our DFT code, 10 runs (414 atoms): 380 to 830 s each on 16 vCPUs (Intel Xeon)."]}